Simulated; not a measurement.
{"formula": "GaSbS3", "space_group": "Pnma", "property": "electronic permittivity and Born charges", "method": {"name": "HSE06 perturbation theory, with the ions held, on the structure from r²SCAN+rVV10", "program": "dft", "known_error": "In our tests of HSE06 on 19 crystals without moments, the electronic permittivity was typically 2% from the measured one, and at worst 35% too low."}, "notes": ["The indices and the reflectance, at normal incidence, hold well below the gap and above the vibrations, and the polarisability is by Clausius and Mossotti's relation. A single permittivity is a mean over directions, and the single index and the reflectance follow from the mean electronic permittivity. The principal indices are listed lowest first, and the birefringence is their spread.", "Tensors have x along a and y in the plane of a and b, and a Born tensor is that of the atom at its site's listed position, with a row for each direction of the field. An element's sites are numbered in the structure's order.", "The structure's stability wasn't tested in HSE06.", "The values leave out spin–orbit coupling.", "The remaining notes are on the crystal's structure and ground state.", "The gap in r²SCAN+rVV10 is typically 20 to 30% too narrow, by our tests."], "caution": "Some of these results are doubtful; see the notes after them.", "structure": {"cell": {"a": 9.093, "b": 3.841, "c": 13.016}, "sites": [["Ga", "4c", 0.0933, 0.25, 0.0738], ["Sb", "4c", 0.0237, 0.25, 0.6284], ["S", "4c", 0.0529, 0.25, 0.8974], ["S", "4c", 0.148, 0.25, 0.462], ["S", "4c", 0.277, 0.25, 0.1863]], "relaxed_in": "r²SCAN+rVV10", "starting_structure": "a guess, made by putting other elements into another crystal's structure, and relaxing or resizing it with learned potentials"}, "values": {"electronic_permittivity": 7.67, "refractive_index": 2.77, "principal_refractive_indices": [2.513, 2.668, 3.093], "birefringence": 0.58, "reflectance_below_the_gap": 0.22, "electronic_polarisability_Å3_per_formula_unit": 18.7, "electronic_permittivity_tensor": [[7.12, 0, 0], [0, 9.57, 0], [0, 0, 6.31]], "born_charges_e": [{"site": "Ga", "mean": 2.79, "tensor": [[3.38, 0, 1.21], [0, 3.25, 0], [0.19, 0, 1.73]]}, {"site": "Sb", "mean": 4.04, "tensor": [[2.92, 0, 1.28], [0, 6.36, 0], [0.59, 0, 2.84]]}, {"site": "S1", "mean": -1.97, "tensor": [[-1.52, 0, -0.55], [0, -2.82, 0], [-0.12, 0, -1.56]]}, {"site": "S2", "mean": -2.29, "tensor": [[-1.66, 0, -0.96], [0, -3.32, 0], [-0.24, 0, -1.89]]}, {"site": "S3", "mean": -2.57, "tensor": [[-3.12, 0, 0], [0, -3.46, 0], [0.58, 0, -1.13]]}]}, "ground_state": {"method": "r²SCAN+rVV10", "program": "dft", "energy_above_hull_meV_per_atom": 33, "magnetic_order": "none"}, "notes_on_the_results": {"notes": ["Those differ slightly, which adds to the error of any difference between the runs, and can by itself fail a check.", "The field's first k-mesh was too coarse, so HSE06's response is from a finer one.", "Light that passes straight through the layers has indices of 2.668 and 3.093, which differ by 0.425."]}, "run_times": {"this_property": ["HSE06 single point (20 atoms, 12 k-points): 24 s on 16 vCPUs (Intel Xeon).", "HSE06 DFPT permittivity and Born charges with their ground state (20 atoms, 12 k-points): 13 min on 32 vCPUs (Intel Xeon).", "r²SCAN DFPT permittivity and Born charges with their ground state (20 atoms, 12 k-points): 71 s on 16 vCPUs (Intel Xeon).", "r²SCAN DFPT permittivity and Born charges with their ground state (20 atoms, 36 k-points, further k-points of its own for the field's response): 48 s on 16 vCPUs (Intel Xeon).", "HSE06 DFPT permittivity and Born charges with their ground state (20 atoms, 48 k-points, further k-points of its own for the field's response): 8.5 min on 32 vCPUs (Intel Xeon).", "Together these used 12 vCPU-hours."]}}